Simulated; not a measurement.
{"formula": "InF2", "space_group": "C2/c", "property": "lattice thermal conductivity", "of": {"temperature_K": 600}, "method": {"name": "the phonons' Boltzmann equation with three-phonon, four-phonon and isotope scattering, and wave-like tunnelling between branches, on forces from r²SCAN", "program": "The DFT code, phono3py 4.13 and FourPhonon 1.3, with our own scripts for the force constants", "known_error": "In our tests near 300 K, some in PBEsol, crystals that were too anharmonic for this method or had imaginary modes came out at 0.3 to 4 times the measured value."}, "notes": ["An element's sites are numbered in the order in which the structure lists them.", "Wavevectors q are in the reciprocal axes of the conventional cell.", "The remaining notes are on the crystal's structure and ground state.", "The gap of a halide in r²SCAN is typically 25 to 35% too narrow, by our tests."], "caution": "Some of these results are doubtful; see the notes after them.", "values": {"conductivity_W_per_m_K": null}, "structure": {"cell": {"a": 13.382, "b": 5.287, "c": 5.829, "beta": 106.36}, "sites": [["In", "4c", 0.25, 0.25, 0], ["In", "4e", 0, 0.2457, 0.25], ["F", "8f", 0.1045, 0.405, 0.9522], ["F", "8f", 0.2037, 0.0633, 0.6682]], "relaxed_in": "r²SCAN", "starting_structure": "a calculated one from the Alexandria database"}, "ground_state": {"method": "r²SCAN", "program": "dft", "energy_above_hull_meV_per_atom": 0, "magnetic_order": "none"}, "notes_on_the_results": {"notes": ["The conductivity isn't settled, since in displacements as large as thermal motion's at 600 K the cubic forces are 33.9% of the harmonic ones, and we trust force constants of the lattice at rest only up to 30%. The fitted force constants give no imaginary phonon.", "Its phonons' widths are on average 19.6% of their frequencies, counting none as over 100%, where we trust this perturbation theory only up to 8%. Without four-phonon scattering, whose calculated rates are unsure once they are so high, the mean width would be 11.6%. The solution itself came to 0.71 W/(m K), as a mean over directions. That and the figures below may be far off, and count as no values. In our tests, crystals that were too anharmonic mostly came out at 0.4 to 0.9 times their measured conductivities, but CuI at 4 times. The force constants were fitted to the forces in 118 randomly displaced supercells, with Born charges found by perturbation theory with r²SCAN.", "By direction, the solution came to 0.67 W/(m K) along a, 0.70 along b and 0.78 along c, and its principal values are 0.64, 0.70 and 0.79. The lowest lies 10° from the normal to b and c.", "The heat capacity is 2.44 MJ/(m³ K). In displacements as large as classical thermal motion's, the cubic forces are 34% of the harmonic ones. The strongest bonds set that figure, which says little of a loosely held atom. Over all the modes, most of which carry little heat, the phonons' widths are on average 19.6% of their frequencies, and would be 11.6% without four-phonon scattering. Four-phonon collisions make 35% of the scattering of those that carry the heat.", "Half of the heat is carried by phonons below 39 cm⁻¹, and nine tenths below 416, in a spectrum that reaches 536 and whose widest gap runs from 325 to 352. Half is carried by free paths of over 1.4 nm, in modes that hold 1.6% of the heat capacity. Half is carried by phonons that are faster than 1.7 km/s, and half by those that live longer than 1.1 ps. These medians follow whichever modes still carry the heat, so more scattering can raise them.", "By frequency, in steps of 50 cm⁻¹ from zero, the shares of the heat are 56, 12, 5, 4, 3, 6, 2, 2, 5 and 4%, with 2% above 500. By branch, counted from the lowest at each wavevector, the first 6 carry 20, 20, 16, 2, 3 and 2%, and the other 30 together 37%.", "These are the 8 modes with the largest shares of the heat on this mesh of 594 wavevectors, each with its number of equivalent wavevectors, its frequency, speed and lifetime, and their joint share: branch 3 at q = (0, 1/11, 0), ×2, 16 cm⁻¹, 2.8 km/s, 11 ps, 2.8%; branch 2 at q = (0, 0, 1/9), ×2, 17 cm⁻¹, 2.5 km/s, 9.9 ps, 2.4%; branch 1 at q = (0, 1/11, 1/9), ×4, 12 cm⁻¹, 1.4 km/s, 17 ps, 2.2%; branch 1 at q = (0, 0, 1/9), ×2, 11 cm⁻¹, 1.9 km/s, 14 ps, 2.2%; branch 3 at q = (0, 0, 1/9), ×2, 19 cm⁻¹, 2.9 km/s, 6.6 ps, 2.2%; branch 3 at q = (1/3, 0, 0), ×2, 28 cm⁻¹, 3.1 km/s, 4.0 ps, 2.1%; branch 2 at q = (1/3, 0, 0), ×2, 17 cm⁻¹, 1.8 km/s, 9.4 ps, 1.7%; branch 1 at q = (0, 1/11, 0), ×2, 11 cm⁻¹, 1.8 km/s, 16 ps, 1.7%. The modes nearest Γ also stand for the longer waves that the mesh misses, so their shares, and those of the lowest frequencies, depend on the mesh. The four-phonon rates are sampled at random, so the lifetime and share of a mode that is scattered mostly that way can be far off.", "It would be 26% higher without four-phonon scattering, the same with one isotope of each element, and the same by relaxation times, which treat every collision as resisting the flow. Tunnelling between modes gives 58% of it, or 0.41 W/(m K), which is left out of the shares of the heat above. Our own correction for the longest sound waves, which phono3py's mesh samples poorly, gives 5% of the conductivity. In grains of 100 nm, whose walls scatter every phonon, it is 0.69 W/(m K), or 97% as much. That includes 0.41 W/(m K) of tunnelling, which was calculated again with the walls' scattering added to the modes' widths. Of the heat in those grains, tunnelling aside, half is carried below 43 cm⁻¹ and nine tenths below 422, and the lowest three branches carry 53%. With tunnelling, the conductivity within such a grain is 0.65 W/(m K) along a, 0.68 along b and 0.76 along c. Tunnelling isn't calculated again for the mean values without four-phonon scattering and with one isotope of each element, but is held at 0.41 W/(m K).", "By the fitted force constants, the lowest optical mode at Γ is 39 cm⁻¹, moving the atoms mostly along c, with 84% of its kinetic energy on In (62% on In2 and 22% on In1) and 16% on F (10% on F2); and the lowest mode of the waves that double the cell, at the zone-boundary point q = (1, 0, 0), is 30 cm⁻¹, moving the atoms mostly along c, with 97% of its kinetic energy on In (97% on In2). Under 40 cm⁻¹ the fit can be off by tens of cm⁻¹, and can hide a weak instability. A mode can be low because its atoms are heavy, so these shares needn't show which atom is held most loosely.", "At 600 K its phonons are strongly damped. Heat then also shifts their frequencies, which is left out, and can change the value by a third or more.", "A separate calculation of its harmonic spectrum, by frozen waves, found no imaginary mode at its own wavevectors."]}, "run_times": {"this_property": ["Drawing of randomly displaced supercells: 2 s on 4 vCPUs (AMD EPYC).", "r²SCAN single point, 104 runs: from 7 s (48 atoms, 2×2×2 k-mesh) to 21 s (60 atoms, 16 k-points) on 16 vCPUs, summing to 21 min.", "r²SCAN single point, 18 runs (36 atoms): from 16 s (9 k-points) to 27 s (12 k-points) on 4 vCPUs (AMD EPYC), summing to 6.7 min.", "r²SCAN DFPT permittivity and Born charges with their ground state (12 atoms, 120 k-points, further k-points of its own for the field's response): 54 s on 16 vCPUs (AMD EPYC).", "phono3py and FourPhonon, phonon Boltzmann transport with three-phonon scattering and randomly sampled four-phonon processes, after a fit of force constants to given forces (12 atoms, 594 three-phonon q-points): 4.3 min on 16 vCPUs (Intel Xeon).", "Together these used 7.5 vCPU-hours."]}}